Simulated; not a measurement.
{"formula": "PdGaF5", "space_group": "Immm", "property": "refractive index and optical absorption", "method": {"name": "r²SCAN by independent particles, moved to HSE06's gap, without excitons, local fields, phonons or spin–orbit coupling", "program": "dft", "known_error": "We have no test on magnets, and in our tests on 54 other crystals with direct gaps over 1.2 eV, it missed the refractive index measured below the gap by 3% on average."}, "notes": ["The onsets share the error of HSE06's gap. In our one test on a magnet of a 4d or 5d metal HSE06's gap was about 2 eV wider than the measured one, and in 44 magnetic insulators of 3d metals it missed by 0.7 eV on average.", "The remaining notes are on the crystal's structure and ground state.", "r²SCAN can choose the wrong magnetic order, or give one to a crystal that really has none."], "caution": "Some of these results are doubtful; see the notes after them.", "structure": {"cell": {"a": 3.723, "b": 6.388, "c": 7.919}, "sites": [["Pd", "2a", 0, 0, 0], ["Ga", "2c", 0.5, 0.5, 0], ["F", "2d", 0.5, 0, 0.5], ["F", "4h", 0, 0.3008, 0.5], ["F", "4i", 0, 0, 0.2663]], "relaxed_in": "r²SCAN", "starting_structure": "a calculated one from the Alexandria database"}, "values": {"refractive_index_at_long_wavelengths": 1.57, "electronic_permittivity": 2.47, "refractive_index_at_589_nm": 1.6, "refractive_index_at_589_nm_by_polarisation": {"along a": 1.67, "along b": 1.53, "along c": 1.58}, "birefringence_at_long_wavelengths": 0.113, "birefringence_at_589_nm": 0.139, "abbe_number": 28, "onset_of_direct_absorption_at_1_per_μm_eV": 3.72, "onset_above_band_gap_eV": 0.33, "onset_of_direct_absorption_at_10_per_μm_eV": 4.37, "direct_absorption_at_589_nm_per_μm": 0, "efficiency_of_an_ideal_solar_cell_0.5_μm_thick_by_direct_absorption_percent": 0.6}, "ground_state": {"method": "r²SCAN", "program": "dft", "energy_above_hull_meV_per_atom": 54, "magnetic_order": "antiferromagnetic"}, "notes_on_the_results": {"notes": ["Every transition is moved up by 1.81 eV, which makes the least direct gap 3.54 eV, as in HSE06. The band gap in HSE06 is 3.39 eV, and without phonons nothing is absorbed between the two.", "The transition across r²SCAN's least direct gap is forbidden or nearly so: its Kane energy 2|p|²/m is under 0.01 eV. No transition at that point up to 3.0 eV higher has a mean Kane energy of 1 eV.", "Some polarisation reaches 1 per μm at 3.68 eV, and at 3.80 eV all of them do, a spread of 0.12 eV. By axis, it is first reached at 3.77 eV along a, 3.79 eV along b and 3.69 eV along c.", "Up to 11 eV, the mean ε₂, smoothed by 0.1 eV, has peaks of 2.4 at 4.5 eV, 0.32 at 5.9 eV and 2.0 at 7.2 eV.", "The shift exceeds the gap that it corrects, so the strength of the absorption near the edge is uncertain. Where that absorption is strong, the index is uncertain too, even at long wavelengths. In a magnet one shift for all transitions is crude, and those within an ion's own shell, which colour many such crystals, are missing.", "The order of its spins splits polarisations that the given structure makes alike, so the spread of the onsets is unsure, and the birefringence may owe something to that order.", "The remaining notes are on the crystal's structure and ground state.", "Without a U, the gap in r²SCAN of a compound with moments on an open d shell can be several times too narrow."]}, "run_times": {"this_property": ["HSE06 single point with band energies (14 atoms, 45 k-points, bands at 6 k-points, spin-polarised): 30 s on 16 vCPUs (AMD EPYC).", "r²SCAN single point with independent-particle optics (14 atoms, 243 k-points, 118 bands, k·p interpolation between the k-points, spin-polarised): 42 s on 16 vCPUs (AMD EPYC).", "r²SCAN single point with independent-particle optics (14 atoms, 243 k-points, 1 k-point for the optics, 31 empty bands, spin-polarised): 20 s on 16 vCPUs (AMD EPYC).", "Together these used 25 vCPU-minutes."]}}